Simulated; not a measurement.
{"formula": "AgFeCr4Se8", "space_group": "F-43m", "property": "electronic permittivity and Born charges", "method": {"name": "HSE06 perturbation theory, with the ions held, on the structure from r²SCAN, in its magnetic order", "program": "dft", "known_error": "In our tests of HSE06 on 15 magnetic insulators, beside four in which it gave no value or didn't finish, the electronic permittivity was typically 6% from the measured one, and no crystal's mean error was much over 10%, except in two compounds of Eu, whose values were 20 and 51% too high."}, "notes": ["The indices and the reflectance, at normal incidence, hold well below the gap and above the vibrations, and the polarisability is by Clausius and Mossotti's relation.", "Tensors have x along a and y in the plane of a and b, and a Born tensor is that of the atom at its site's listed position, with a row for each direction of the field. An element's sites are numbered in the structure's order.", "The structure's stability wasn't tested in HSE06.", "The remaining notes are on the crystal's structure and ground state.", "r²SCAN's large moments can open a gap in a chalcogenide or pnictide of Fe, Co or Ni that is really a metal, as FeSe is, though a real gap may also be over twice as wide.", "r²SCAN can choose the wrong magnetic order, or give one to a crystal that really has none."], "caution": "Some of these results are doubtful; see the notes after them.", "values": {"electronic_permittivity": 11.9, "refractive_index": 3.46, "principal_refractive_indices": [3.457, 3.457, 3.457], "birefringence": 0.0, "reflectance_below_the_gap": 0.304, "electronic_polarisability_Å3_per_formula_unit": 55.8, "electronic_permittivity_tensor": [[11.9, 0, 0], [0, 11.9, 0], [0, 0, 11.9]], "born_charges_e": [{"site": "Ag", "mean": 0.96}, {"site": "Fe", "mean": 3.27}, {"site": "Cr", "mean": 2.18, "tensor": [[2.18, 0.47, 0.47], [0.47, 2.18, 0.47], [0.47, 0.47, 2.18]]}, {"site": "Se1", "mean": -2.31, "tensor": [[-2.31, -0.83, -0.83], [-0.83, -2.31, -0.83], [-0.83, -0.83, -2.31]]}, {"site": "Se2", "mean": -0.92, "tensor": [[-0.92, 0.13, 0.13], [0.13, -0.92, 0.13], [0.13, 0.13, -0.92]]}]}, "structure": {"cell": {"a": 10.6}, "sites": [["Ag", "4a", 0, 0, 0], ["Fe", "4c", 0.25, 0.25, 0.25], ["Cr", "16e", 0.6268, 0.6268, 0.6268], ["Se", "16e", 0.3826, 0.3826, 0.3826], ["Se", "16e", 0.8614, 0.8614, 0.8614]], "relaxed_in": "r²SCAN", "starting_structure": "a calculated one, made by putting other elements into a structure from the Materials Project or the Crystallography Open Database and relaxing it with the learned potential PET-OMat"}, "ground_state": {"method": "r²SCAN", "program": "dft", "energy_above_hull_meV_per_atom": 0, "magnetic_order": "ferrimagnetic"}, "notes_on_the_results": {"notes": ["The DFT code puts the error of ε∞ from its k-points at 0.17, or 1.4% of its mean, which is within the 5% that we allow.", "Where the gap without exact exchange is narrow or closed, as it is here, HSE06's electronic permittivity can be far off."]}, "run_times": {"this_property": ["HSE06 single point (14 atoms, 3×3×3 k-mesh, spin-polarised): 34 s on 16 vCPUs (AMD EPYC).", "HSE06 DFPT permittivity and Born charges with their ground state (14 atoms, 3×3×3 k-mesh, 6×6×6 k-mesh for the field's response in a reduced basis, 2×2×2 k-mesh for the exact exchange in that response, spin-polarised): 31 min on 32 vCPUs (AMD EPYC).", "Together these used 17 vCPU-hours."]}}